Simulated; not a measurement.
{"what": "The passage of one Y atom through monolayer 1T-HfSe₂ with two Se vacancies, one in each face and as close as they can be.", "series": ["Metals through monolayer 1T-HfSe₂ with two Se vacancies, one in each face and as close as they can be (the metal changes)", "Y through openings in monolayer 1T-HfSe₂ (the opening changes)", "Y through sheets with two chalcogen vacancies, one in each face and as close as they can be (the sheet changes)"], "method": "Plane-wave PAW DFT in our DFT code, with a smooth cutoff about 450 eV, Gaussian smearing of 0.01 eV, a dipole correction and a search for lower electronic states at each minimum and top. Structures, and every value that names no other method, are from r²SCAN+rVV10 on Γ alone, at its own lattice constant. The values of HSE06+rVV10, rev-vdW-DF2, RPBE are single points at those structures, and not their own minima or saddles. HSE06's rVV10 has our DFT code's own fitted damping. RPBE has no dispersion. Each value under energies includes the change that r²SCAN+rVV10 gave on a Γ-centred 3×3 k-mesh. The periodic cell is neutral, with one guest, and the sheet free-standing, with no substrate, metal film or field. Energies are static, with no zero-point or thermal terms, and with collinear spin and no spin–orbit coupling.", "search": "The learned potential PET-MAD-S 1.6 proposed the structures: it dropped the atom on up to ten spots of each face (or of one, where they're alike) and put it at 16 random places in the sheet, all within 3.5 Å of the defect's middle, and relaxed 11 ways through, of which 3 had their minima relaxed in DFT. The minima and tops given here were then relaxed in r²SCAN+rVV10, with every atom free and the cell fixed, the tops by a climbing elastic band. The atom was also dropped into the widest channel in r²SCAN+rVV10 itself. The path is the lowest over all those hops, which may be joined through copies by symmetry. Hops that looked far lower than the highest weren't climbed. No path was tried on which the atom stays behind in place of one of the sheet's, so a lower route may exist. The landings and the path were chosen on the coarser k-mesh. In choosing the deepest minimum, one more within 0.15 eV of the lowest was also compared on the finer one.", "lab_check": "The barriers are unchecked, as we found no measured one for a metal's passage through a known opening. Against related measurements, mostly on supported sheets or bulk crystals, r²SCAN+rVV10 missed two of our marks. Taking a top under the free atom's energy plus 0.3 eV as passable, it gave 4 of 5 reported outcomes (3 of them inferred with DFT's help), but not the only one that was blocked, Au at bilayer silica. For K on graphene it gave a binding 46% (0.46 eV) stronger, and a height just over 7% lower, than those on graphite, against marks of 25% and 7%. It met our marks on 6 bond lengths in graphene's holes (1.2% off on average; 4 are EXAFS fits of N-doped carbon powders) and on adatoms' sites and magnetism (5 of 6 right, but not Co's site).", "known_errors": "The search can miss a lower path or minimum. A second one, with other random starts and twice the effort, moved 5 of 58 random cases' barriers by over 0.1 eV: one down by 0.4 eV (53%), and four up by 8 to 14%. Another learned potential led DFT to a barrier over 0.1 eV lower in 2 of 27 (by 4 to 5%), and to such a deeper minimum in 1 of 28 (by 7% of its binding). Cells about twice as large moved 10 barriers by 0.05 eV on average (1.5% of their mean, but 45% of the smallest), and their binding energies by up to 7%, though the cases that depend most on the k-mesh weren't among them. In 4 cases VASP, on the same structures, differed by up to 0.02 eV in the barrier (at most 8%) and up to 0.13 eV in the binding energy (29% of that one).", "definitions": "A minimum counts if the guest has pulled none of the sheet's atoms from its place and lies within 4.3 Å of the defect's axis, or else only where no other was found. A landing is the lowest such one that an atom dropped from that side relaxed into, which can lie within the sheet, or at which the proposed paths stopped at over 2.1 Å from the middle on that side, if the way from there has the same top. A barrier is the path's top over that landing, so it leaves out the energy to get away again afterwards. The binding energy is the free atom's and the empty sheet's, less that of the deepest minimum that counts, which needn't lie on the path. A height is over the sheet's middle plane, as that lies about the atom. The solid metal is hcp Y.", "doubts": ["Some of these results are doubtful; see the notes after them."], "empty_sheet": {"cell": "Hf16Se30", "unstrained_lattice_constant_A": 3.755, "faces_are_alike": true, "widest_straight_channel_radius_to_the_nuclei_A": 2.28, "cell_moment_muB": {"r²SCAN+rVV10": 2.0, "HSE06+rVV10": 2.0, "rev-vdW-DF2": 2.0, "RPBE": 2.0}, "about_the_moments": "On the finer k-mesh r²SCAN+rVV10 gives the cell 1.78 μB, so these moments, and the splitting of any levels, come partly from the coarser one.", "highest_filled_and_lowest_empty_level_from_the_upper_vacuum_eV": {"r²SCAN+rVV10": [-4.89, -4.8], "HSE06+rVV10": [-4.94, -4.68]}, "about": "This is the lowest form that was found from starts near the plain cut. One whose atoms have hopped to other sites could be lower.", "largest_move_as_the_opening_relaxed_A": 0.4}, "free_atom_moment_muB": {"r²SCAN+rVV10": 1.0, "HSE06+rVV10": 1.0, "rev-vdW-DF2": 1.0, "RPBE": 1.0}, "energies": {"barrier_from_above_eV": {"r²SCAN+rVV10": 1.33, "HSE06+rVV10": 1.31, "rev-vdW-DF2": 1.03, "RPBE": 1.29}, "binding_energy_eV": {"r²SCAN+rVV10": 4.51, "HSE06+rVV10": 4.56, "rev-vdW-DF2": 4.4, "RPBE": 3.85}, "top_over_the_free_atom_eV": {"r²SCAN+rVV10": -3.14, "HSE06+rVV10": -3.26, "rev-vdW-DF2": -3.37, "RPBE": -2.56}, "top_over_the_deepest_minimum_eV": {"r²SCAN+rVV10": 1.37, "HSE06+rVV10": 1.3, "rev-vdW-DF2": 1.03, "RPBE": 1.28}, "deepest_minimum_over_the_solid_metal_eV": {"r²SCAN+rVV10": -0.17}, "top_over_the_solid_metal_eV": {"r²SCAN+rVV10": 1.2}, "deepest_minimum_over_an_adatom_on_the_perfect_sheet_eV": {"r²SCAN+rVV10": -0.32, "HSE06+rVV10": -0.42, "rev-vdW-DF2": -0.05, "RPBE": -0.11}, "top_over_an_adatom_on_the_perfect_sheet_eV": {"r²SCAN+rVV10": 1.05, "HSE06+rVV10": 0.88, "rev-vdW-DF2": 0.98, "RPBE": 1.18}}, "agreement": {"barrier_from_above": "The 4 functionals span 0.30 eV (23% of r²SCAN+rVV10's value), and agree on the sign.", "binding_energy": "The 4 functionals span 0.71 eV (16% of r²SCAN+rVV10's value), and agree on the sign.", "top_over_the_free_atom": "The 4 functionals span 0.81 eV (26% of r²SCAN+rVV10's value), and agree on the sign."}, "rates": {"about": "log₁₀ of the passages a second of an atom at the upper landing, by Arrhenius's law with an assumed, and not calculated, attempt frequency of 10¹³ per second. It leaves out getting away on the far side, and the atom's leaving by easier ways.", "at_100_C": {"r²SCAN+rVV10": -5.0, "HSE06+rVV10": -4.7, "rev-vdW-DF2": -0.9, "RPBE": -4.4, "spread_in_decades": 4.1}, "at_400_C": {"r²SCAN+rVV10": 3.0, "HSE06+rVV10": 3.2, "rev-vdW-DF2": 5.3, "RPBE": 3.3, "spread_in_decades": 2.2}}, "landing_from_above": {"height_A": 2.56, "nearest_neighbours_A": {"Se": [2.7, 2.74], "Hf": [3.09, 3.21, 3.77]}, "guest_hirshfeld_moment_muB": 0.23, "guest_bader_charge_e": 1.26, "largest_move_of_a_sheet_atom_A": 0.46, "cell_moment_muB": {"r²SCAN+rVV10": 1.0, "HSE06+rVV10": 1.0, "rev-vdW-DF2": 1.0, "RPBE": 1.0}, "about_the_moments": "On the finer k-mesh r²SCAN+rVV10 gives the cell 0.56 μB, so these moments, and the splitting of any levels, come partly from the coarser one.", "highest_filled_and_lowest_empty_level_from_the_upper_vacuum_eV": {"r²SCAN+rVV10": [-4.29, -4.15], "HSE06+rVV10": [-4.35, -4.04]}}, "deepest_minimum": {"height_A": 2.31, "nearest_neighbours_A": {"Se": [2.71, 2.71], "Hf": [3.18, 3.18, 3.75]}, "guest_hirshfeld_moment_muB": 0.39, "guest_bader_charge_e": 1.23, "largest_move_of_a_sheet_atom_A": 0.26, "cell_moment_muB": {"r²SCAN+rVV10": 1.0, "HSE06+rVV10": 1.0, "rev-vdW-DF2": 1.0, "RPBE": 1.0}, "about_the_moments": "On the finer k-mesh r²SCAN+rVV10 gives the cell 2.57 μB, so these moments, and the splitting of any levels, come partly from the coarser one.", "highest_filled_and_lowest_empty_level_from_the_upper_vacuum_eV": {"r²SCAN+rVV10": [-4.29, -4.19], "HSE06+rVV10": [-4.33, -4.08]}}, "top_of_the_path": {"height_A": -0.8, "nearest_neighbours_A": {"Se": [2.69, 2.92, 2.95, 3.09, 3.28], "Hf": [3.29, 3.3, 3.56]}, "guest_hirshfeld_moment_muB": 0.28, "guest_bader_charge_e": 1.67, "sheet_bonds_made": ["Hf–Se from 4.34 to 2.82 Å"], "largest_move_of_a_sheet_atom_A": 1.46, "cell_moment_muB": {"r²SCAN+rVV10": 1.0, "HSE06+rVV10": 1.0, "rev-vdW-DF2": 1.0, "RPBE": 1.0}, "about_the_moments": "On the finer k-mesh r²SCAN+rVV10 gives the cell 1.23 μB, so these moments, and the splitting of any levels, come partly from the coarser one.", "highest_filled_and_lowest_empty_level_from_the_upper_vacuum_eV": {"r²SCAN+rVV10": [-4.87, -4.68], "HSE06+rVV10": [-4.94, -4.58]}, "energy_of_bending_the_sheet_alone_eV": 2.12}, "path": {"about": "From above to below, in r²SCAN+rVV10, without the finer mesh. Energies count from the landing from above, and the images' include the smearing's entropy.", "steps": [{"minimum_eV": 0.0, "height_A": 2.56, "nearest_neighbours_A": {"Se": [2.7, 2.74], "Hf": [3.09, 3.21, 3.77]}}, {"hop": "climbed", "top_eV": 0.25, "images_height_A": [2.56, 2.44, 2.35, 2.26, 2.24], "images_eV": [0.0, 0.12, 0.25, 0.11, 0.04], "images_cell_moment_muB": [1.0, 1.0, 1.0, 1.0, 1.0]}, {"minimum_eV": 0.03, "height_A": 2.24, "nearest_neighbours_A": {"Se": [2.74, 2.74], "Hf": [3.14, 3.14, 3.77]}}, {"hop": "climbed", "top_eV": 0.97, "images_height_A": [2.24, 2.33, 1.96, 1.66, 1.29, 0.8, 0.48, -0.66], "images_eV": [0.04, 0.25, 0.44, 0.27, 0.61, 0.97, 0.92, 0.91], "images_cell_moment_muB": [1.0, 1.0, 1.0, 1.0, 1.0, 1.0, 1.0, 1.0], "its_dips_relaxed": [{"minimum_eV": 0.27, "height_A": 1.66, "nearest_neighbours_A": {"Se": [2.77, 2.83, 2.94, 3.05], "Hf": [3.26, 3.29, 3.64, 3.79]}}]}, {"minimum_eV": 0.91, "height_A": -0.66, "nearest_neighbours_A": {"Se": [2.76, 2.83, 2.91, 2.96], "Hf": [3.27, 3.31, 3.38]}}, {"hop": "climbed", "top_eV": 0.97, "images_height_A": [-0.66, -0.8, -1.49, -1.65, -2.4, -2.24], "images_eV": [0.91, 0.97, 0.55, 0.41, 0.18, 0.04], "images_cell_moment_muB": [1.0, 1.0, 1.0, 1.0, 1.0, 1.0]}, {"minimum_eV": 0.03, "height_A": -2.24, "nearest_neighbours_A": {"Se": [2.74, 2.74], "Hf": [3.14, 3.14, 3.77]}}, {"hop": "a copy of another by symmetry", "top_eV": 0.25, "images_height_A": [-2.24, -2.26, -2.35, -2.44, -2.56], "images_eV": [0.04, 0.11, 0.25, 0.12, 0.0], "images_cell_moment_muB": [1.0, 1.0, 1.0, 1.0, 1.0]}, {"minimum_eV": 0.0, "height_A": -2.56, "nearest_neighbours_A": {"Se": [2.7, 2.74], "Hf": [3.09, 3.21, 3.77]}}], "crosses_this_far_from_the_axis_A": 0.3, "higher_paths_tops_eV": [1.13, 1.13]}, "structures": {"about": "Cartesian positions in Å, from r²SCAN+rVV10, of the guest and of 24 of the sheet's atoms about its way.", "cell": [[15.019, 0.0, 0.0], [-7.51, 13.007, 0.0], [0.0, 0.0, 17.0]], "empty": ["Hf -1.10 1.91 0.00", "Se -0.92 3.84 1.60", "Se -2.86 2.72 -1.60", "Hf 2.87 -4.96 0.00", "Hf 1.10 -1.91 0.00", "Se 2.86 -2.72 1.60", "Se 0.92 -3.84 -1.60", "Hf 3.10 1.79 -0.24", "Se 4.64 0.57 1.47", "Se 2.68 -0.51 -1.49", "Hf 0.95 4.90 -0.06", "Se 2.81 3.73 1.47", "Se 0.90 2.58 -1.49", "Hf 4.72 -1.63 -0.06", "Se 4.67 -3.80 -1.60", "Se -4.85 -2.80 1.69", "Hf -4.72 1.63 0.06", "Se -2.68 0.51 1.49", "Se -4.64 -0.57 -1.47", "Hf -0.95 -4.90 0.06", "Se 0.95 -5.95 1.60", "Hf -3.10 -1.79 0.24", "Se -0.90 -2.58 1.49", "Se -2.81 -3.73 -1.48"], "landing_from_above": ["Y 2.20 -0.13 2.36", "Hf -0.95 1.84 0.02", "Se -0.90 3.79 1.60", "Se -2.79 2.68 -1.52", "Hf 2.81 -4.85 -0.01", "Hf 1.19 -1.61 -0.16", "Se 2.83 -2.69 1.61", "Se 0.96 -3.82 -1.58", "Hf 2.83 1.51 -0.33", "Se 4.68 0.59 1.55", "Se 2.86 -0.60 -1.90", "Hf 0.98 4.88 -0.04", "Se 2.74 3.58 1.47", "Se 0.88 2.70 -1.64", "Hf 4.66 -1.58 -0.11", "Se 4.70 -3.81 -1.59", "Se -4.84 -2.81 1.73", "Hf -4.75 1.64 0.08", "Se -2.64 0.52 1.50", "Se -4.63 -0.57 -1.43", "Hf -0.91 -4.85 0.05", "Se 0.95 -5.91 1.62", "Hf -3.09 -1.79 0.28", "Se -0.81 -2.47 1.40", "Se -2.82 -3.72 -1.45"], "deepest_minimum": ["Y -0.24 -0.13 2.27", "Hf -0.98 1.76 -0.17", "Se -0.87 3.70 1.51", "Se -2.91 2.70 -1.57", "Hf 2.82 -4.93 0.02", "Hf 1.03 -1.73 -0.17", "Se 2.77 -2.60 1.51", "Se 0.89 -3.87 -1.57", "Hf 2.97 1.72 -0.25", "Se 4.57 0.54 1.47", "Se 2.76 -0.53 -1.66", "Hf 0.94 4.93 -0.08", "Se 2.76 3.68 1.47", "Se 0.92 2.65 -1.66", "Hf 4.74 -1.65 -0.08", "Se 4.66 -3.81 -1.60", "Se -4.75 -2.74 1.68", "Hf -4.73 1.65 0.08", "Se -2.77 0.60 1.63", "Se -4.60 -0.54 -1.47", "Hf -0.94 -4.92 0.08", "Se 0.96 -5.94 1.65", "Hf -2.95 -1.70 0.21", "Se -0.86 -2.69 1.63", "Se -2.77 -3.71 -1.47"], "top_of_the_path": ["Y -0.20 -0.77 -0.91", "Hf -1.35 2.60 -0.66", "Se -1.04 3.88 1.44", "Se -3.28 3.09 -2.18", "Hf 3.15 -5.13 0.06", "Hf 1.38 -2.95 0.99", "Se 3.47 -3.24 2.38", "Se 0.91 -3.58 -1.52", "Hf 3.12 1.77 0.19", "Se 4.84 0.62 1.82", "Se 2.38 -0.77 -0.16", "Hf 1.03 4.90 0.03", "Se 2.83 3.81 1.68", "Se 1.05 2.22 -1.43", "Hf 4.76 -1.80 0.58", "Se 4.73 -3.63 -1.35", "Se -4.78 -2.80 1.51", "Hf -4.75 1.78 -0.40", "Se -2.35 0.61 0.57", "Se -4.89 -0.53 -1.77", "Hf -1.09 -4.80 -0.21", "Se 0.88 -5.69 1.46", "Hf -3.26 -1.77 -0.20", "Se -1.13 -2.45 1.30", "Se -2.92 -3.78 -1.80"]}, "notes_on_the_results": {"doubts": ["The finer k-mesh moved r²SCAN+rVV10's barrier from 0.97 to 1.33 eV, so it probably depends on the cell's size too. On that mesh the guest leaves a band partly filled, which at this coverage costs an energy that a lone atom wouldn't pay."]}, "run_times": ["relaxation with r²SCAN+rVV10 in our DFT code (3 atoms): 8 s on 8 vCPUs (AMD EPYC).", "starting structures, relaxed by the learned potential PET-MAD-S 1.6 (46 atoms): 51 s on 4 vCPUs (AMD EPYC).", "r²SCAN+rVV10 relaxations in our DFT code, with searches for lower electronic states, 23 runs (46 to 47 atoms): 120 to 1,437 s each on 16 vCPUs (AMD EPYC, AMD EPYC 9755, Intel Xeon, Intel Xeon Platinum 8259CL).", "a search for resting places and paths, by the learned potential PET-MAD-S 1.6 (47 atoms): 503 s on 8 vCPUs (AMD EPYC).", "r²SCAN+rVV10 climbing elastic band in our DFT code, with a search for lower electronic states at its top, 5 runs (47 atoms): 1,611 to 3,991 s each on 16 vCPUs (AMD EPYC, AMD EPYC 9755, Intel Xeon).", "single points in our DFT code, with searches for lower electronic states, by r²SCAN+rVV10, rev-vdW-DF2, RPBE, 5 runs (1 to 47 atoms): 77 to 3,448 s each on 16 vCPUs (AMD EPYC, Intel Xeon Platinum 8259CL).", "HSE06+rVV10 single point in our DFT code, started from r²SCAN+rVV10's, with searches for lower electronic states, 3 runs (47 atoms): 36 to 72 s each on one H100.", "single points in our DFT code, with searches for lower electronic states, by r²SCAN+rVV10 (46 atoms): 506 s on 16 vCPUs (Intel Xeon).", "HSE06+rVV10 single point in our DFT code, started from r²SCAN+rVV10's, with searches for lower electronic states, 2 runs (1 to 46 atoms): 18 to 49 s each on one H200.", "r²SCAN+rVV10 relaxation of the solid metal in our DFT code (2 atoms): 39 s on 8 vCPUs (AMD EPYC)."]}